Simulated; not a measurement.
{"material": "amorphous C₄₂H₃₉Si₁₉ at 1.984 g/cm³", "nominal_atomic_percent": {"C": 42.0, "H": 39.0, "Si": 19.0}, "how_its_cells_were_made": "Learned potentials (NEPs) cooled 6 melts of about 138 atoms (starting temperature 3500 to 4000 K) at 7.7 to 8.8 K/ps, at the stated density. Of several coolings of each, the amorphous one of lowest energy was annealed by the learned potential PET-MAD. The amorphous ones were 6 from the NEP fitted to PBEsol. VASP, in r²SCAN+rVV10 without spin, then relaxed each glass's atoms at 0 K. Springs hindered gas molecules from forming while it was hot. The density is an input. So fast a quench leaves far more dangling bonds than a real film has, and the composition may really crystallise or unmix.", "remarks": ["Some of these results are doubtful; see the notes after them."], "cell": "Number 5 of 6. One cell's values scatter about the glass's.", "atoms_in_the_cell": {"C": 58, "H": 54, "Si": 26}, "structure": {"method": "A learned potential's quench, last relaxed in r²SCAN+rVV10 by our DFT code.", "cubic_cell_side_angstrom": 10.743, "positions_angstrom": {"C": [[0.34, 10.11, 10.1], [6.08, 4.96, 3.81], [5.08, 7.61, 9.72], [9.99, 4.3, 9.49], [6.16, 0.17, 8.14], [1.96, 9.12, 1.55], [1.39, 6.15, 9.31], [1.17, 4.42, 6.82], [0.22, 5.62, 6.7], [3.2, 4.08, 3.78], [9.21, 7.43, 8.52], [6.41, 9.77, 0.06], [1.15, 5.19, 1.37], [3.13, 8.28, 7.51], [5.16, 4.75, 8.52], [5.9, 2.15, 10.57], [7.99, 7.14, 5.58], [7.18, 7.15, 2.25], [5.27, 10.51, 6.96], [5.82, 3.69, 8.03], [1.26, 2.12, 9.68], [2.12, 3.43, 9.65], [7.5, 5.94, 6.53], [4.81, 10.08, 4.42], [7.08, 3.04, 8.49], [4.1, 10.56, 2.17], [4.41, 9.42, 3.15], [3.3, 8.38, 3.56], [2.82, 0.63, 2.38], [5.38, 5.09, 1.0], [8.27, 9.26, 7.03], [5.92, 7.73, 8.35], [5.04, 7.38, 5.4], [7.23, 2.8, 10.01], [8.7, 9.79, 2.71], [5.34, 8.61, 0.22], [9.87, 6.64, 3.4], [3.84, 7.15, 4.42], [9.09, 3.26, 2.25], [3.43, 10.24, 5.12], [0.3, 3.13, 6.92], [7.51, 5.96, 9.94], [2.31, 7.92, 2.45], [9.5, 8.79, 7.82], [7.7, 8.62, 5.76], [4.06, 5.32, 7.66], [2.43, 9.28, 4.49], [1.62, 10.4, 2.38], [1.98, 7.29, 10.23], [9.27, 1.11, 8.31], [7.53, 1.72, 5.8], [1.27, 9.97, 3.79], [8.68, 4.59, 1.57], [2.03, 0.33, 7.46], [7.76, 9.3, 10.04], [9.88, 7.54, 0.84], [4.37, 6.09, 1.66], [3.52, 10.38, 9.8]], "H": [[0.95, 0.1, 4.39], [1.98, 8.62, 5.24], [5.22, 0.61, 6.26], [0.87, 2.04, 10.72], [8.28, 2.52, 2.24], [5.98, 2.02, 0.92], [9.31, 5.96, 4.03], [5.01, 4.07, 1.05], [0.75, 6.52, 6.34], [3.09, 0.53, 5.0], [1.42, 7.62, 3.01], [3.54, 3.56, 4.68], [10.14, 3.3, 6.32], [9.95, 2.79, 1.75], [6.63, 10.14, 1.06], [3.01, 3.37, 10.28], [9.38, 3.4, 3.3], [2.15, 4.33, 3.9], [4.97, 0.47, 2.13], [1.36, 4.35, 2.02], [9.41, 10.21, 3.42], [2.29, 1.36, 7.2], [6.05, 3.94, 4.21], [1.79, 4.34, 5.93], [8.45, 10.29, 6.73], [8.0, 2.02, 10.15], [5.07, 2.83, 10.39], [8.19, 5.11, 6.35], [2.15, 7.9, 7.21], [5.26, 0.31, 4.21], [5.44, 3.31, 7.08], [10.45, 8.81, 7.25], [2.82, 1.25, 3.28], [2.95, 6.87, 5.01], [5.34, 8.92, 2.78], [2.73, 1.33, 1.53], [8.21, 9.06, 4.9], [0.8, 2.29, 6.44], [10.18, 5.41, 5.97], [9.02, 7.02, 5.33], [0.75, 0.18, 1.96], [8.29, 2.47, 5.56], [9.8, 0.79, 7.39], [7.89, 3.71, 8.14], [8.86, 10.27, 1.75], [0.41, 9.29, 3.76], [4.1, 4.77, 6.69], [0.16, 0.02, 0.23], [10.73, 7.01, 3.95], [7.74, 0.83, 5.2], [1.17, 0.05, 6.84], [3.3, 3.38, 2.94], [6.57, 2.12, 5.46], [7.69, 10.05, 3.05]], "Si": [[3.47, 10.02, 6.96], [9.45, 10.15, 9.2], [6.99, 5.32, 2.17], [3.34, 8.3, 9.32], [5.82, 9.11, 5.64], [0.72, 8.5, 0.27], [8.82, 7.92, 2.43], [1.82, 0.35, 9.3], [0.9, 4.67, 10.36], [3.66, 9.63, 0.69], [8.34, 4.39, 10.47], [7.5, 1.43, 7.67], [10.17, 5.88, 1.74], [5.63, 7.52, 1.61], [10.46, 2.62, 8.65], [5.69, 5.78, 10.03], [10.43, 6.02, 8.46], [8.55, 7.57, 10.28], [5.4, 0.4, 9.8], [4.55, 7.12, 7.17], [7.53, 6.6, 8.21], [2.34, 4.82, 8.29], [4.3, 5.57, 3.45], [6.49, 6.25, 5.05], [2.57, 6.52, 1.2], [6.96, 9.28, 8.36]]}}, "density": {"method": "It's an input.", "g_per_cm3": 1.98}, "pressure": {"method": "The static pressure at that density, in r²SCAN+rVV10 by our DFT code.", "known_error": "It was within 1.5 GPa of VASP's in 19 films. It depends on the quench, and isn't a prediction of a deposited film's stress.", "gpa": 0.7}, "thermal_conductivity": {"method": "Calculated by the harmonic theory of Allen and Feldman, in r²SCAN+rVV10 without spin, by our plane-wave PAW DFT code. That relaxed the cell's atoms again at its volume, to 0.003 eV/Å, and found its force constants by perturbation theory, at 500 eV and the k-point (¼, ¼, ¼). They were interpolated to 4×4×4 wavevectors, with the long-ranged forces of the Born charges. A mode's diffusivity sums its couplings to the others by the heat flux, and we gave that sum's delta function a Gaussian's standard deviation of 1.9 meV, which is four spacings of the lower half of the modes. The modes have Bose–Einstein statistics, and the structure is frozen at every temperature. Anharmonicity, the long free paths of sound waves, any electrons' heat and a film's interfaces are left out.", "known_error": "It failed its check, and can read far too low. For 17 films of silicon nitride, silicon and carbon at room temperature, it gave a median 0.7 of the measured value, and 0.4 to 1.0 for eight in ten. It told them apart no better than one constant does. Hydrogenated silicon came out at a third of the measured value, and a bulk diamond-like carbon at under a tenth. Three carbon films read 0.8 to 1.5 at room temperature, and 0.4 to 0.9 at 100 K.", "cautions": ["Some of these results are doubtful; see the notes after them."], "at_300_k_w_per_m_k": 0.662, "along_x_y_and_z_at_300_k_w_per_m_k": [0.776, 0.572, 0.637], "by_temperature_w_per_m_k": {"100 K": 0.279, "150 K": 0.42, "200 K": 0.526, "250 K": 0.604, "300 K": 0.662, "400 K": 0.738, "500 K": 0.784, "600 K": 0.812}, "notes_on_the_results": {"cautions": ["In this cell, halving or doubling the Gaussian changes the value at 100 K by 14%."]}}, "dielectric_response": {"method": "Perturbation theory in r²SCAN+rVV10 by our DFT code, on a shifted 2×2×2 mesh, with the ions' part from the harmonic modes at Γ. One soft mode can dominate that part in a cell.", "known_error": "These weren't checked against measurements, and defect levels in a quenched cell's gap can inflate them. In 16 cells the electronic constant was a median 7% above that of a method in VASP, and the static one 11%.", "electronic_dielectric_constant": 4.37, "static_dielectric_constant": 5.63, "mean_born_charges_e": {"C": -0.98, "H": -0.03, "Si": 2.25}}, "notes_on_the_results": {"remarks": ["The cells together hold free molecules, which a real film might lose: 1 CH4."]}, "run_times": ["r²SCAN+rVV10 relaxation, perturbation theory with a field and Allen–Feldman sums in our DFT code (138 atoms): 827 s on 16 vCPUs (AMD EPYC)."]}